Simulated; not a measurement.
{"series": "Al(N(CH3)2)3Br* → Al(N(CH3)2)2Br* + N(CH3)2*, on the clean faces of conductors", "what_changes": "the face", "about": "These values are gathered from the members' own records, and the series may have further members that aren't given here. A pair of members is compared in the methods that have both. The methods disagree on it if two put it in opposite orders, each by more than any stated margin, and it's otherwise too close to tell if one is within that margin. Signs are counted likewise. A percentage is null where the mean size is within the margin. Agreement between methods doesn't show that they're right.", "quantities": [{"quantity": "the reaction's energy, in eV", "methods_and_checks": ["Plane-wave PAW DFT. rev-vdW-DF2 made the structures and vibrations, from starts that learned potentials proposed, and r²SCAN+rVV10, optB88-vdW and RPBE are single points on those structures. optB88-vdW is close kin to rev-vdW-DF2, so their agreement shows little, and RPBE has no dispersion, so it binds large fragments too weakly. A star marks what is adsorbed. Each fragment is alone in its cell on a clean face, where a film that grows is crowded and rough. Energies are electronic, with no zero-point energy unless they say so. Against 9 binding energies of H, O and small molecules on Ru, Rh and Ir, derived from measurements, the mean absolute error was 0.33 eV (29% of the mean size) in rev-vdW-DF2, 0.49 (43%) in r²SCAN+rVV10, 0.33 (29%) in optB88-vdW and 0.29 (25%) in RPBE. In rev-vdW-DF2, all of them were too strong. RPBE's error is mostly that of NH₃ and two alkanes, which it binds too weakly or not at all. In rev-vdW-DF2, 7 differences between them of over 0.2 eV (0.61 on average) were 25% off, and 100% had the right sign. So rev-vdW-DF2 missed our pass mark (0.2 eV and 25%, with differences under 50% off and 85% right in sign). Trends between faces are barely tested. No measured case had a halogen, a precursor or a large ligand, or was on Mo or a compound. In all 26 whole reactions that were checked against tabulated enthalpies (of metal halides, carbonyls and RuO₄), all four methods put the way from the gaseous precursor to the film too far uphill, by a mean 1.6 to 1.9 eV a molecule (47% to 57% of the mean size). Their spread doesn't show this error, and how it's shared among the steps is unknown."], "members": [{"member": "Al₃Sc(111)", "rev-vdW-DF2": -0.06, "r²SCAN+rVV10": -0.07, "optB88-vdW": 0.01, "RPBE": -0.32}, {"member": "Al₃Ta(110)", "rev-vdW-DF2": -1.05, "r²SCAN+rVV10": -1.11, "optB88-vdW": -0.97, "RPBE": -1.26}, {"member": "Al₃Ti(110)", "rev-vdW-DF2": -0.96, "r²SCAN+rVV10": -1.04, "optB88-vdW": -0.86, "RPBE": -1.13}, {"member": "D0₂₃-ZrAl₃(110)", "rev-vdW-DF2": -1.27, "r²SCAN+rVV10": -1.32, "optB88-vdW": -1.17, "RPBE": -1.44}, {"member": "γ-TiAl(110)", "rev-vdW-DF2": -0.6, "r²SCAN+rVV10": -0.6, "optB88-vdW": -0.5, "RPBE": -0.7}], "agreement": {"margin": 0.05, "all methods but RPBE": {"on_each_member's_sign": {"agree": 4, "disagree": 0, "too_close_to_tell": 1}, "on_each_pair's_order": {"agree": 10, "disagree": 0}}, "all methods": {"on_each_member's_sign": {"agree": 4, "disagree": 0, "too_close_to_tell": 1}, "on_each_pair's_order": {"agree": 10, "disagree": 0}}, "r²SCAN+rVV10 against rev-vdW-DF2": {"on_each_member's_sign": {"agree": 5, "disagree": 0}, "on_each_pair's_order": {"agree": 10, "disagree": 0}, "mean_difference": -0.04, "mean_absolute_difference_as_percent_of_the_mean_size": 5.1, "mean_absolute_difference_in_changes_between_members_as_percent_of_their_mean_size": 7.3}, "optB88-vdW against rev-vdW-DF2": {"on_each_member's_sign": {"agree": 4, "disagree": 0, "too_close_to_tell": 1}, "on_each_pair's_order": {"agree": 10, "disagree": 0}, "mean_difference": 0.09, "mean_absolute_difference_as_percent_of_the_mean_size": 11.4, "mean_absolute_difference_in_changes_between_members_as_percent_of_their_mean_size": 2.8}, "RPBE against rev-vdW-DF2": {"on_each_member's_sign": {"agree": 5, "disagree": 0}, "on_each_pair's_order": {"agree": 10, "disagree": 0}, "mean_difference": -0.182, "mean_absolute_difference_as_percent_of_the_mean_size": 23.1, "mean_absolute_difference_in_changes_between_members_as_percent_of_their_mean_size": 12.5}}}, {"quantity": "the barrier, as the rise from the reactants to the highest of them, the top and the products, in eV", "methods_and_checks": ["Plane-wave PAW DFT. rev-vdW-DF2 made the structures and vibrations, from starts that learned potentials proposed, and r²SCAN+rVV10, optB88-vdW and RPBE are single points on those structures. optB88-vdW is close kin to rev-vdW-DF2, so their agreement shows little, and RPBE has no dispersion, so it binds large fragments too weakly. A star marks what is adsorbed. Each fragment is alone in its cell on a clean face, where a film that grows is crowded and rough. Energies are electronic, with no zero-point energy unless they say so. Against 15 barriers of small molecules on Ru, Rh, Ir and NiAl, derived from measurements (three are those of functionals that match molecular beams, one of them RPBE), the mean absolute error was 0.41 eV (46% of the mean size) in rev-vdW-DF2, 0.50 (55%) in r²SCAN+rVV10, 0.35 (39%) in optB88-vdW and 0.16 (18%) in RPBE. On average rev-vdW-DF2 put the 7 from the gas 0.56 eV (77%) too low, the 5 splittings on the surface 0.29 eV (31%) too low and the 3 recombinations 0.28 eV (22%) too high. In rev-vdW-DF2, 29 differences between them of over 0.2 eV (0.87 on average) were 58% off, and 86% had the right sign. So rev-vdW-DF2 missed our pass mark (0.2 eV and 25%, with differences under 50% off and 85% right in sign). RPBE met it. Trends between faces are barely tested. No measured case had a halogen, a precursor or a large ligand, or was on Mo or a silicide. In all 26 whole reactions that were checked against tabulated enthalpies (of metal halides, carbonyls and RuO₄), all four methods put the way from the gaseous precursor to the film too far uphill, by a mean 1.6 to 1.9 eV a molecule (47% to 57% of the mean size). Their spread doesn't show this error, and how it's shared among the steps is unknown."], "members": [{"member": "Al₃Sc(111)", "rev-vdW-DF2": 0.63, "r²SCAN+rVV10": 0.62, "optB88-vdW": 0.73, "RPBE": 0.68}, {"member": "Al₃Ta(110)", "rev-vdW-DF2": 0.28, "r²SCAN+rVV10": 0.3, "optB88-vdW": 0.32, "RPBE": 0.28}, {"member": "Al₃Ti(110)", "rev-vdW-DF2": 0.45, "r²SCAN+rVV10": 0.48, "optB88-vdW": 0.5, "RPBE": 0.43}, {"member": "D0₂₃-ZrAl₃(110)", "rev-vdW-DF2": 0.33, "r²SCAN+rVV10": 0.39, "optB88-vdW": 0.37, "RPBE": 0.34}, {"member": "γ-TiAl(110)", "rev-vdW-DF2": 0.58, "r²SCAN+rVV10": 0.62, "optB88-vdW": 0.63, "RPBE": 0.57}], "agreement": {"margin": 0.05, "all methods but RPBE": {"on_each_member's_sign": {"agree": 5, "disagree": 0}, "on_each_pair's_order": {"agree": 8, "disagree": 0, "too_close_to_tell": 2}}, "all methods": {"on_each_member's_sign": {"agree": 5, "disagree": 0}, "on_each_pair's_order": {"agree": 8, "disagree": 0, "too_close_to_tell": 2}}, "r²SCAN+rVV10 against rev-vdW-DF2": {"on_each_member's_sign": {"agree": 5, "disagree": 0}, "on_each_pair's_order": {"agree": 8, "disagree": 0, "too_close_to_tell": 2}, "mean_difference": 0.028, "mean_absolute_difference_as_percent_of_the_mean_size": 7.0, "mean_absolute_difference_in_changes_between_members_as_percent_of_their_mean_size": 16.8}, "optB88-vdW against rev-vdW-DF2": {"on_each_member's_sign": {"agree": 5, "disagree": 0}, "on_each_pair's_order": {"agree": 8, "disagree": 0, "too_close_to_tell": 2}, "mean_difference": 0.056, "mean_absolute_difference_as_percent_of_the_mean_size": 12.3, "mean_absolute_difference_in_changes_between_members_as_percent_of_their_mean_size": 13.7}, "RPBE against rev-vdW-DF2": {"on_each_member's_sign": {"agree": 5, "disagree": 0}, "on_each_pair's_order": {"agree": 8, "disagree": 0, "too_close_to_tell": 2}, "mean_difference": 0.006, "mean_absolute_difference_as_percent_of_the_mean_size": 4.0, "mean_absolute_difference_in_changes_between_members_as_percent_of_their_mean_size": 16.8}}}]}